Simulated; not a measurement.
{"formula": "Rh3Ir7", "space_group": "C2/m", "property": "Mössbauer parameters", "of": {"nucleus": "193Ir"}, "method": {"name": "r²SCAN", "program": "dft", "known_error": "These runs use's own PAW data, which differ from the ground state's."}, "notes": ["Spin–orbit coupling is left out, which can move the gradients at and beside Ir. In our tests it moved some heavy elements' by next to nothing, and Bi's in Bi₂Se₃ by over half.", "The line was fitted to shifts from −2.26 to +0.26 mm/s, so one outside that range may be further off."], "caution": "Some of these results are doubtful; see the notes after them.", "values": {"sites": {"Ir1": {"isomer_shift_mm_per_s": 0.27, "quadrupole_splitting_mm_per_s": -0.32, "Vzz_1e21_V_per_m2": -2.07, "asymmetry": 0.22, "Vzz_axis": "along b"}, "Ir2": {"isomer_shift_mm_per_s": 0.3, "quadrupole_splitting_mm_per_s": 0.17, "Vzz_1e21_V_per_m2": 1.06, "asymmetry": 0.46, "Vzz_axis": "at 60° to its shortest bond (to Ir)"}, "Ir3": {"isomer_shift_mm_per_s": 0.28, "quadrupole_splitting_mm_per_s": -0.4, "Vzz_1e21_V_per_m2": -2.56, "asymmetry": 0.36, "Vzz_axis": "at 58° to its shortest bond (to Ir)"}, "Ir4": {"isomer_shift_mm_per_s": 0.28, "quadrupole_splitting_mm_per_s": -0.26, "Vzz_1e21_V_per_m2": -1.67, "asymmetry": 0.35, "Vzz_axis": "at 37° to its shortest bond (to Ir)"}}, "mean_isomer_shift_mm_per_s": 0.28}, "structure": {"cell": {"a": 13.809, "b": 3.83, "c": 5.417, "beta": 101.25}, "sites": [["Rh", "2a", 0, 0, 0], ["Rh", "4i", 0.1988, 0, 0.5996], ["Ir", "2c", 0, 0, 0.5], ["Ir", "4i", 0.2004, 0, 0.0998], ["Ir", "4i", 0.399, 0, 0.1993], ["Ir", "4i", 0.4006, 0, 0.7008]], "relaxed_in": "r²SCAN", "starting_structure": "a calculated one from the Alexandria database"}, "ground_state": {"method": "r²SCAN", "program": "dft", "energy_above_hull_meV_per_atom": 10, "magnetic_order": "none"}, "notes_on_the_results": {"notes": ["The parameters are for atoms at rest. Velocities are for the γ ray of 73 keV. The splitting has the sign of eQVzz, for the ground level's tabulated quadrupole moment Q of +751 mb (Stone, IAEA, INDC(NDS)-0833, 2021). A site's number counts its element's sites in the structure's order.", "At Ir3, a coarser mesh of k-points changes the quadrupole splitting by 0.02 mm/s.", "At Ir4, a coarser mesh of k-points changes the quadrupole splitting by 0.03 mm/s.", "By Löwdin's projections in the DFT code, Ir1's d orbitals hold 7.85 electrons, and dxy + dx²−y² − (dxz + dyz)/2 − dz² is +0.02, with z along the axis of Vzz; Ir3's d orbitals hold 7.83 electrons, and dxy + dx²−y² − (dxz + dyz)/2 − dz² is +0.01, with z along the axis of Vzz; Ir4's d orbitals hold 7.85 electrons, and dxy + dx²−y² − (dxz + dyz)/2 − dz² is +0.02, with z along the axis of Vzz. These counts move charge from anions to cations, so they compare only between sites with like neighbours, and to about 0.03 electron. A positive imbalance makes Vzz more positive, but uneven p orbitals, which aren't counted, often outweigh it.", "The isomer shift is against Ir metal, from the density at the nucleus by a straight line that is fitted to the measured shifts of 7 sites. So few sites make the known error itself unsure, and five of them are complex ions, which we calculated in salts of our own choice."]}, "run_times": {"this_property": ["r²SCAN single point with electric field gradients (10 atoms, 3,240 k-points): 70 s on 16 vCPUs (Intel Xeon).", "r²SCAN single point with electric field gradients on a coarser k-mesh as a check (10 atoms, 1,500 k-points): 26 s on 16 vCPUs (Intel Xeon).", "r²SCAN single point (10 atoms, 756 k-points): 26 s on 16 vCPUs (AMD EPYC).", "Together these used 33 vCPU-minutes."]}}